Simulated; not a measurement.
{"formula": "C4H6O2N2", "space_group": "Pc", "property": "electric field gradients and quadrupole couplings", "method": {"name": "r²SCAN+rVV10", "program": "dft", "known_error": "In our tests on 74 crystals, 83 quadrupole couplings of various elements lay typically 10% from the measured ones, and within 25% four times in five, though small ones can be far off."}, "notes": ["The gradients are for atoms at rest. Vzz is the tensor's principal value of largest size. A coupling is the size of eQVzz/h, for the isotope's tabulated quadrupole moment Q (Stone, IAEA, INDC(NDS)-0833, 2021). A site's number counts its element's sites in the structure's order.", "Our tests had no ²H, and no ¹⁴N in a molecule. Where water or a CH₃, NH₃ or NH₄ group turns, a measured coupling is an average, and can be far smaller.", "The remaining notes are on the crystal's structure and ground state.", "In a crystal of molecules, the gap in r²SCAN+rVV10 was typically 35 to 45% narrower than by G₀W₀ in our tests."], "caution": "Some of these results are doubtful; see the notes after them.", "structure": {"cell": {"a": 7.848, "b": 3.842, "c": 10.323, "beta": 125.36}, "sites": [["C", "2a", 0, 0.0243, 0], ["C", "2a", 0.334, 0.0505, 0.0363], ["C", "2a", 0.4507, 0.1719, 0.9662], ["C", "2a", 0.6535, 0.3244, 0.0909], ["H", "2a", 0.0522, 0.1373, 0.1144], ["H", "2a", 0.0714, 0.2791, 0.8533], ["H", "2a", 0.3493, 0.3202, 0.7555], ["H", "2a", 0.4835, 0.0686, 0.4266], ["H", "2a", 0.8421, 0.1122, 0.909], ["H", "2a", 0.9992, 0.2583, 0.509], ["O", "2a", 0.334, 0.404, 0.8395], ["O", "2a", 0.4299, 0.1251, 0.6601], ["N", "2a", 0.1343, 0.1326, 0.9532], ["N", "2a", 0.8123, 0.4567, 0.1793]], "relaxed_in": "r²SCAN+rVV10", "starting_structure": "a measured one from the Crystallography Open Database"}, "values": {"sites": {"C1": {"Vzz_1e21_V_per_m2": 3.4, "asymmetry": 0.08}, "C2": {"Vzz_1e21_V_per_m2": 3.21, "asymmetry": 0.2}, "C3": {"Vzz_1e21_V_per_m2": -2.85, "asymmetry": 0.91}, "C4": {"Vzz_1e21_V_per_m2": -3.8, "asymmetry": 0.01}, "H1": {"Vzz_1e21_V_per_m2": 2.7, "asymmetry": 0.07, "isotope": "2H", "quadrupole_coupling_size_MHz": 0.187, "highest_NQR_line_MHz": 0.143}, "H2": {"Vzz_1e21_V_per_m2": 3.19, "asymmetry": 0.15, "isotope": "2H", "quadrupole_coupling_size_MHz": 0.221, "highest_NQR_line_MHz": 0.174}, "H3": {"Vzz_1e21_V_per_m2": 2.79, "asymmetry": 0.2, "isotope": "2H", "quadrupole_coupling_size_MHz": 0.193, "highest_NQR_line_MHz": 0.154}, "H4": {"Vzz_1e21_V_per_m2": 2.46, "asymmetry": 0.07, "isotope": "2H", "quadrupole_coupling_size_MHz": 0.17, "highest_NQR_line_MHz": 0.13}, "H5": {"Vzz_1e21_V_per_m2": 2.73, "asymmetry": 0.08, "isotope": "2H", "quadrupole_coupling_size_MHz": 0.189, "highest_NQR_line_MHz": 0.145}, "H6": {"Vzz_1e21_V_per_m2": 2.79, "asymmetry": 0.07, "isotope": "2H", "quadrupole_coupling_size_MHz": 0.193, "highest_NQR_line_MHz": 0.148}, "O1": {"Vzz_1e21_V_per_m2": 17.1, "asymmetry": 0.85, "isotope": "17O", "quadrupole_coupling_size_MHz": 10.6, "highest_NQR_line_MHz": 2.86}, "O2": {"Vzz_1e21_V_per_m2": -12.8, "asymmetry": 0.63, "isotope": "17O", "quadrupole_coupling_size_MHz": 7.9, "highest_NQR_line_MHz": 2.22}, "N1": {"Vzz_1e21_V_per_m2": -6.17, "asymmetry": 0.5, "Vzz_axis": "at 90° to the line to its nearest atom, an H", "isotope": "14N", "quadrupole_coupling_size_MHz": 3.05, "highest_NQR_line_MHz": 2.67}, "N2": {"Vzz_1e21_V_per_m2": -7.8, "asymmetry": 0.18, "Vzz_axis": "towards a neighbouring C", "isotope": "14N", "quadrupole_coupling_size_MHz": 3.86, "highest_NQR_line_MHz": 3.06}}}, "ground_state": {"method": "r²SCAN+rVV10", "program": "dft", "energy_above_hull_meV_per_atom": 248, "magnetic_order": "none"}, "notes_on_the_results": {"notes": ["By Löwdin's projections, N1's p orbital along the axis of Vzz holds 1.56 electrons, and the two across it 1.25 each on average; N2's p orbital along the axis of Vzz holds 1.49 electrons, and the two across it 1.12 each on average. These counts move charge from anions to cations, so they compare only between sites with like neighbours, and to about 0.03 electron. In our tests such counts followed large changes of a gradient, but not always those of about 10%.", "Where the asymmetry is near 1, Vzz's sign and axis say little.", "The remaining notes are on the crystal's structure and ground state.", "Its volume ends 6% smaller than in the measured structure from which it began. The calculation leaves out thermal and zero-point expansion.", "Another structure of this formula, a measured one (COD 2014742) in space group P2_1/c, made of separate C₄H₆O₂N₂ molecules whose atoms are bonded differently, lies 103 meV per atom below the crystal."]}, "run_times": {"this_property": ["r²SCAN+rVV10 single point with electric field gradients (28 atoms, 150 k-points): 11 s on 16 vCPUs (AMD EPYC).", "r²SCAN+rVV10 single point (28 atoms, 150 k-points): 17 s on 16 vCPUs (AMD EPYC).", "Together these used 7.5 vCPU-minutes."]}}